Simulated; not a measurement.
{"material": "amorphous SiO₂/largely crystalline HfO₂ with an oxide layer of 50% Ta and 50% Y, at 3.6×10¹⁴ cations/cm²", "family": "thinner and thicker dipole layers between amorphous silica and largely crystalline hafnia", "design": {"dopant": "Y", "codopant": "Ta", "share": 50, "cations": 4}, "added_cations_1e14_per_cm2": {"Ta": 1.81, "Y": 1.81}, "method": "Learned potentials made this structure. NEP89 quenched the two films, and PET-MAD relaxed them, and then, with every mass set to 25 u, melted the middle of the stack at 5000 K, held it at 3200 K for 4.5 ps, cooled it to 1400 K in 9 ps and then to 100 K, and relaxed it. r²SCAN at 500 eV (PAW, Γ point, dipole correction) then relaxed it for up to 12 steps, towards 0.12 eV/Å. Atoms tagged 0 stayed where the potentials put them, and those tagged 2 moved as one body. The undoped stacks' and crystalline oxides' values were calculated beforehand in the DFT code, with the same PAW files. A threshold shift is the vacuum step of a blank, which is the same stack with a layer of HfO₂, less this stack's. The blank's layer has as many cations as this one. What HSE06 adds to the blank is taken from a blank with eight. No cell was tested for whether bonds still join the silica to the hafnia.", "check_against_measurements": "At this dose the method failed its check. With La, Al and Y, mean shifts from the blank were 0.165 V off, where predicting no shift gives 0.166, though the three came out in the measured order. From the stack with no layer, which wasn't the check's zero, they were 0.05 V off. The measured values were interpolated or scaled from other doses, and the other elements and quantities are unchecked at this one. Measured with Ta alone, in other stacks: about +0.1 V from a cap of unknown dose (Sato et al., VLSI Symposium 2008). Measured with Y alone, in other stacks: −0.14 V for 0.1 nm of its oxide, and −0.22 V for 0.7 nm (Zheng et al., IEEE Transactions on Electron Devices, 2022).", "limits": "There is no silicon channel, gate metal or fixed charge, and the layer was put at the interface by hand. The potentials have no explicit long-range electrostatics. PET-MAD's energies favour large dipoles more than r²SCAN's do, so it probably exaggerates differences between layers. The slab's free faces can set its gap. The melt's height is fixed by an assumed volume for each oxide, which the added thickness mostly repeats.", "note": "This is one small glass. Its step scatters from glass to glass by 0.6 to 1.2 V, depending on the layer, so only the mean of many is a prediction. A state's shares are as the DFT code divides it among the atoms, and another division would give other shares.", "zero_of_the_shifts": "The blank only adds HfO₂ to HfO₂, which should shift nothing, yet its vacuum step lies 0.21 ± 0.05 V from that of the stack with no layer, for an unknown cause. So the zero of these shifts is unsure by about that much, and those from the blank were mostly more negative than the measured ones. This layer's mean shift is negative from the blank and positive from the stack with no layer, so the calculation doesn't show which way it moves a threshold.", "threshold_shift_of_all_cells_V": {"mean": -0.13, "standard_error": 0.082, "cells": 127, "mean_from_the_stack_with_no_layer": 0.084}, "r2SCAN": {"vacuum_step_hafnia_less_silica_eV": -1.061, "slab_gap_eV": 4.284, "highest_filled_state_shares": {"Si": 0.03, "O": 0.93, "Hf": 0.0, "Y": 0.03, "Ta": 0.0}, "lowest_empty_state_shares": {"Si": 0.0, "O": 0.39, "Hf": 0.61, "Y": 0.0, "Ta": 0.0}, "threshold_shift_V": -0.286, "largest_force_left_eV_per_angstrom": 0.113, "dopants": {"Ta": {"effective_coordination_number": 4.06, "oxygen_bond_angstrom": 1.884, "share_of_its_oxygens_on_Si": 0.33, "share_of_its_oxygens_on_Hf": 0.44}, "Y": {"effective_coordination_number": 5.62, "oxygen_bond_angstrom": 2.241, "share_of_its_oxygens_on_Si": 0.08, "share_of_its_oxygens_on_Hf": 0.75}}, "Si_O_Si_bridges": 44, "oxygens_on_one_Si": 9, "O_O_bonds": 0}, "structure_from_the_learned_potentials": {"cell_angstrom": [10.5, 10.5, 28.0], "elements": "Si O Si O O Si Si O Si O O O O Si O Si O O O O Si O Si O O Si Si Si O O O O Si O O Si O O O Si O O O Si O Si O O O O O O O Si Si O O O O O O O Si Si Si O Si O O Si O O Hf Hf Hf Hf Hf O O O Hf Hf O Hf Hf O O O O O O Hf O O O O O O Hf Hf O Hf O O O O O O Hf O O O Hf O Hf O Hf Hf O O O O O Hf O Hf O O O O O Hf Hf O Hf Hf O O O O O O O O Y Y O O O O O O O O Ta Ta", "tags": "111100101001000000000101111000010101001010100010101100110001111111110011222122222111221121121212111112121112121222121121221212121221122121112122111111111111", "positions_angstrom": [[7.086, 4.812, 9.204], [3.789, 9.915, 13.61], [1.249, 2.036, 11.993], [1.116, 0.463, 15.254], [0.617, 8.298, 5.859], [5.634, 7.336, 8.54], [4.176, 3.864, 10.318], [6.863, 6.361, 8.989], [0.618, 9.56, 11.672], [8.092, 10.269, 7.936], [0.619, 5.64, 5.995], [9.551, 9.377, 12.089], [3.835, 1.949, 5.369], [0.667, 4.243, 6.825], [4.625, 6.351, 7.714], [8.202, 0.136, 6.341], [4.425, 3.103, 7.61], [7.179, 9.641, 5.529], [0.771, 4.534, 8.423], [8.822, 2.155, 8.57], [4.677, 1.736, 8.449], [5.703, 4.251, 9.867], [8.435, 2.931, 7.203], [5.198, 8.046, 9.923], [8.357, 4.922, 10.241], [9.227, 6.196, 10.88], [4.027, 0.58, 12.539], [1.352, 7.004, 6.455], [7.817, 1.752, 6.218], [5.42, 7.312, 5.368], [9.778, 3.491, 6.503], [2.261, 8.406, 15.082], [3.579, 0.453, 6.012], [1.448, 9.088, 12.97], [2.006, 3.444, 6.392], [3.925, 8.856, 10.513], [9.753, 10.49, 5.861], [1.272, 7.04, 8.088], [1.12, 3.214, 10.876], [5.799, 8.831, 5.934], [4.298, 10.374, 11.08], [2.869, 7.014, 5.906], [2.798, 1.726, 12.51], [7.788, 0.97, 8.984], [6.238, 1.427, 8.773], [0.658, 9.84, 6.357], [0.733, 8.665, 10.326], [2.009, 0.063, 5.802], [7.248, 8.699, 12.257], [0.725, 9.852, 7.966], [3.256, 8.096, 11.734], [8.916, 9.35, 17.013], [3.978, 0.544, 7.59], [3.627, 3.347, 6.215], [3.041, 8.442, 13.402], [2.958, 8.916, 9.176], [5.976, 8.555, 7.527], [4.214, 4.76, 5.616], [7.401, 4.099, 7.726], [9.048, 6.378, 12.485], [0.82, 0.626, 11.306], [4.005, 2.287, 9.861], [8.252, 9.095, 11.059], [1.258, 4.582, 9.968], [0.892, 9.319, 15.227], [2.898, 4.784, 9.859], [1.401, 8.586, 8.862], [8.734, 7.7, 10.28], [4.566, 9.791, 5.451], [4.319, 6.324, 6.111], [7.98, 0.058, 10.351], [0.298, 5.746, 10.611], [6.848, 4.216, 21.101], [9.436, 2.463, 22.199], [4.185, 9.466, 22.192], [2.632, 4.215, 17.042], [9.438, 9.463, 22.197], [8.289, 0.717, 22.625], [5.439, 5.964, 20.616], [2.718, 5.965, 20.812], [1.602, 4.216, 21.103], [5.254, 5.925, 18.471], [4.059, 7.616, 18.683], [10.436, 2.463, 18.533], [9.435, 5.962, 22.199], [5.48, 4.219, 22.576], [6.358, 9.218, 16.888], [1.369, 4.128, 18.892], [0.229, 7.718, 22.565], [1.444, 5.923, 17.003], [6.589, 2.727, 16.88], [1.602, 7.717, 21.096], [3.233, 3.717, 15.042], [8.288, 4.216, 22.627], [4.117, 4.038, 11.942], [0.228, 4.212, 22.573], [1.023, 9.221, 16.938], [9.143, 6.051, 16.89], [2.596, 7.681, 17.25], [2.294, 0.75, 17.016], [9.098, 3.896, 15.107], [6.851, 7.711, 21.097], [5.816, 4.347, 14.172], [2.715, 2.468, 20.815], [6.168, 0.72, 18.814], [1.125, 2.649, 16.686], [9.292, 0.7, 18.803], [0.19, 2.458, 20.617], [5.374, 2.637, 18.442], [7.97, 5.962, 20.805], [6.597, 7.663, 18.924], [5.436, 2.474, 20.616], [6.852, 0.716, 21.097], [2.715, 9.467, 20.804], [10.233, 9.419, 18.552], [5.478, 0.718, 22.564], [8.587, 7.942, 13.596], [5.242, 9.319, 18.475], [8.289, 7.709, 22.625], [6.575, 4.252, 19.004], [7.964, 2.468, 20.811], [3.038, 7.72, 22.622], [3.945, 6.093, 16.683], [4.186, 2.468, 22.202], [9.168, 2.341, 16.97], [1.599, 0.716, 21.098], [9.285, 7.642, 18.821], [3.038, 0.714, 22.623], [1.364, 7.692, 18.932], [0.187, 9.467, 20.612], [5.479, 7.716, 22.568], [7.864, 7.659, 17.198], [8.113, 4.225, 16.926], [3.038, 4.219, 22.632], [4.187, 5.967, 22.201], [10.48, 5.954, 18.466], [5.438, 9.462, 20.609], [3.561, 9.722, 17.377], [7.405, 7.458, 15.062], [4.052, 4.283, 18.496], [0.194, 5.961, 20.618], [1.391, 0.774, 18.8], [0.229, 0.711, 22.571], [7.961, 9.463, 20.815], [5.471, 6.349, 14.99], [7.718, 0.656, 16.915], [6.591, 5.814, 16.944], [9.313, 4.212, 18.604], [0.391, 2.42, 13.31], [10.05, 8.643, 14.724], [8.763, 1.04, 14.856], [4.008, 7.237, 13.886], [3.695, 2.106, 17.337], [5.134, 1.583, 13.242], [4.431, 3.33, 13.647], [10.042, 2.29, 15.059]]}, "structure_after_r2SCAN": {"cell_angstrom": [10.5, 10.5, 28.0], "elements": "Si O Si O O Si Si O Si O O O O Si O Si O O O O Si O Si O O Si Si Si O O O O Si O O Si O O O Si O O O Si O Si O O O O O O O Si Si O O O O O O O Si Si Si O Si O O Si O O Hf Hf Hf Hf Hf O O O Hf Hf O Hf Hf O O O O O O Hf O O O O O O Hf Hf O Hf O O O O O O Hf O O O Hf O Hf O Hf Hf O O O O O Hf O Hf O O O O O Hf Hf O Hf Hf O O O O O O O O Y Y O O O O O O O O Ta Ta", "tags": "111100101001000000000101111000010101001010100010101100110001111111110011222122222111221121121212111112121112121222121121221212121221122121112122111111111111", "positions_angstrom": [[7.088, 4.809, 9.185], [3.78, 9.731, 13.511], [1.29, 1.942, 11.92], [1.115, 0.112, 14.988], [0.617, 8.298, 5.859], [5.634, 7.336, 8.54], [4.192, 3.842, 10.304], [6.863, 6.361, 8.989], [0.599, 9.492, 11.636], [8.092, 10.269, 7.936], [0.619, 5.64, 5.995], [9.537, 9.334, 12.044], [3.835, 1.949, 5.369], [0.667, 4.243, 6.825], [4.625, 6.351, 7.714], [8.202, 0.136, 6.341], [4.425, 3.103, 7.61], [7.179, 9.641, 5.529], [0.771, 4.534, 8.423], [8.822, 2.155, 8.57], [4.677, 1.736, 8.449], [5.717, 4.238, 9.861], [8.435, 2.931, 7.203], [5.176, 7.993, 9.925], [8.405, 4.883, 10.145], [9.254, 6.151, 10.795], [4.024, 0.415, 12.462], [1.352, 7.004, 6.455], [7.817, 1.752, 6.218], [5.42, 7.312, 5.368], [9.778, 3.491, 6.503], [2.297, 8.013, 14.832], [3.579, 0.453, 6.012], [1.397, 8.982, 12.961], [2.006, 3.444, 6.392], [3.871, 8.79, 10.419], [9.753, 10.49, 5.861], [1.272, 7.04, 8.088], [1.184, 3.143, 10.826], [5.799, 8.831, 5.934], [4.263, 10.282, 10.984], [2.869, 7.014, 5.906], [2.832, 1.603, 12.459], [7.788, 0.97, 8.984], [6.238, 1.427, 8.773], [0.658, 9.84, 6.357], [0.743, 8.604, 10.3], [2.009, 0.063, 5.802], [7.209, 8.632, 12.114], [0.725, 9.852, 7.966], [3.108, 8.029, 11.584], [8.847, 8.933, 16.743], [3.978, 0.544, 7.59], [3.627, 3.347, 6.215], [3.094, 8.231, 13.266], [2.956, 8.886, 9.071], [5.976, 8.555, 7.527], [4.214, 4.76, 5.616], [7.401, 4.099, 7.726], [8.985, 6.253, 12.38], [0.879, 0.53, 11.229], [4.01, 2.264, 9.858], [8.266, 9.061, 10.987], [1.29, 4.543, 9.956], [0.917, 8.972, 14.842], [2.923, 4.768, 9.84], [1.387, 8.571, 8.831], [8.79, 7.672, 10.203], [4.566, 9.791, 5.451], [4.319, 6.324, 6.111], [8.0, 0.047, 10.33], [0.338, 5.703, 10.611], [6.75, 3.789, 20.824], [9.337, 2.036, 21.923], [4.087, 9.038, 21.916], [2.534, 3.829, 16.822], [9.339, 9.036, 21.92], [8.19, 0.29, 22.348], [5.341, 5.537, 20.34], [2.619, 5.538, 20.535], [1.503, 3.789, 20.827], [5.145, 5.538, 18.218], [3.954, 7.224, 18.446], [10.325, 2.054, 18.28], [9.336, 5.535, 21.922], [5.381, 3.792, 22.299], [6.267, 8.788, 16.634], [1.278, 3.706, 18.633], [0.131, 7.291, 22.289], [1.355, 5.529, 16.758], [6.444, 2.293, 16.593], [1.504, 7.29, 20.819], [3.193, 3.396, 14.871], [8.189, 3.789, 22.351], [4.126, 3.964, 11.923], [0.13, 3.784, 22.297], [0.988, 8.843, 16.621], [9.036, 5.619, 16.659], [2.51, 7.3, 17.004], [2.198, 0.338, 16.751], [8.891, 3.518, 14.885], [6.752, 7.284, 20.821], [5.857, 4.052, 14.113], [2.616, 2.041, 20.539], [6.083, 0.304, 18.544], [0.981, 2.265, 16.426], [9.2, 0.277, 18.518], [0.092, 2.031, 20.341], [5.261, 2.213, 18.164], [7.871, 5.535, 20.529], [6.501, 7.256, 18.677], [5.338, 2.047, 20.34], [6.754, 0.289, 20.821], [2.616, 9.04, 20.528], [10.184, 9.013, 18.251], [5.38, 0.29, 22.288], [8.486, 7.786, 13.47], [5.154, 8.917, 18.212], [8.19, 7.282, 22.348], [6.494, 3.822, 18.703], [7.866, 2.041, 20.534], [2.94, 7.293, 22.346], [3.86, 5.738, 16.432], [4.087, 2.041, 21.925], [9.018, 1.975, 16.752], [1.501, 0.289, 20.821], [9.211, 7.241, 18.569], [2.94, 0.287, 22.347], [1.265, 7.306, 18.657], [0.089, 9.04, 20.335], [5.381, 7.289, 22.292], [7.797, 7.251, 16.987], [7.95, 3.825, 16.74], [2.94, 3.792, 22.356], [4.088, 5.54, 21.925], [10.38, 5.542, 18.201], [5.339, 9.035, 20.332], [3.489, 9.342, 17.135], [7.356, 7.119, 14.875], [3.966, 3.891, 18.243], [0.096, 5.534, 20.342], [1.283, 0.349, 18.532], [0.13, 0.284, 22.295], [7.863, 9.036, 20.539], [5.437, 6.067, 14.798], [7.65, 0.236, 16.666], [6.498, 5.446, 16.72], [9.218, 3.806, 18.386], [0.39, 2.276, 13.208], [10.06, 8.212, 14.53], [8.764, 0.63, 14.631], [4.15, 7.054, 13.564], [3.562, 1.722, 17.103], [5.191, 1.362, 13.097], [4.458, 3.082, 13.539], [9.933, 1.99, 14.878]]}, "run_times": ["melt and quench of 2 cells with the learned potential PET-MAD, 64 runs (156 atoms): 2,221 to 5,518 s each on 4 vCPUs (AMD EPYC, Intel Xeon).", "r²SCAN relaxation, 127 runs (156 atoms): 96 to 543 s each on 16 vCPUs (AMD EPYC, Intel Xeon).", "HSE06 single point, 4 runs (156 atoms): 345 to 803 s each on 16 vCPUs (AMD EPYC, Intel Xeon)."]}